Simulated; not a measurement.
{"formula": "C6H14ClGdN10O7", "space_group": "P-1", "property": "band gap", "method": {"name": "HSE06, without phonons or spin–orbit coupling", "program": "dft", "known_error": "In our tests on crystals other than halides to which it gave 4 to 6 eV, HSE06 missed 14 measured band gaps by 0.4 eV on average, nearly always too narrow, and 28 edges of absorption by as much, either way."}, "notes": ["The least direct gap is taken within one spin.", "HSE06 with spin–orbit coupling isn't set up here for magnets.", "Coordinates of k are in the reciprocal axes of the conventional cell.", "The remaining notes are on the crystal's structure and ground state.", "r²SCAN+rVV10 can choose the wrong magnetic order, or give one to a crystal that really has none."], "caution": "The crystal's structure or ground state is in some doubt; see the notes after the results.", "values": {"band_gap_eV": 5.42, "gap_type": "indirect", "valence_top_at": "Γ", "conduction_bottom_at": "zone-boundary point k = (0.5, −0.5, 0)", "least_direct_gap_eV": 5.46, "least_direct_gap_at": "zone-boundary point k = (0.5, 0, 0)", "band_gap_with_spin_orbit_eV": null}, "structure": {"cell": {"a": 9.019, "b": 10.056, "c": 9.894, "alpha": 61.14, "beta": 76.87, "gamma": 86.73}, "sites": [["Gd", "2i", 0.151, 0.1152, 0.0328], ["C", "2i", 0.0899, 0.2285, 0.7217], ["C", "2i", 0.1067, 0.2723, 0.5486], ["C", "2i", 0.2248, 0.8321, 0.9331], ["C", "2i", 0.2456, 0.5156, 0.9034], ["C", "2i", 0.358, 0.7413, 0.9049], ["C", "2i", 0.3653, 0.4097, 0.4237], ["O", "2i", 0.0094, 0.1093, 0.826], ["O", "2i", 0.0601, 0.099, 0.2906], ["O", "2i", 0.093, 0.7844, 0.9492], ["O", "2i", 0.1618, 0.3059, 0.7566], ["O", "2i", 0.2621, 0.9501, 0.9337], ["O", "2i", 0.3166, 0.9449, 0.2073], ["O", "2i", 0.4156, 0.1924, 0.8993], ["N", "2i", 0.1649, 0.5457, 0.3851], ["N", "2i", 0.2134, 0.585, 0.7588], ["N", "2i", 0.2118, 0.4027, 0.447], ["N", "2i", 0.2262, 0.3677, 0.0079], ["N", "2i", 0.2848, 0.349, 0.1303], ["N", "2i", 0.2862, 0.6337, 0.3266], ["N", "2i", 0.3143, 0.5838, 0.9633], ["N", "2i", 0.336, 0.4761, 0.1063], ["N", "2i", 0.4134, 0.5559, 0.348], ["N", "2i", 0.4504, 0.2889, 0.4726], ["H", "2i", -0.0035, 0.2978, 0.5174], ["H", "2i", 0.0475, 0.9215, 0.6543], ["H", "2i", 0.1222, 0.0632, 0.3693], ["H", "2i", 0.1492, 0.1762, 0.5316], ["H", "2i", 0.1584, 0.5162, 0.7351], ["H", "2i", 0.1843, 0.6944, 0.7164], ["H", "2i", 0.2947, 0.835, 0.247], ["H", "2i", 0.3206, 0.9523, 0.3015], ["H", "2i", 0.4076, 0.7952, 0.7774], ["H", "2i", 0.4086, 0.1876, 0.4934], ["H", "2i", 0.445, 0.7448, 0.9636], ["H", "2i", 0.4501, 0.291, 0.8037], ["H", "2i", 0.4709, 0.1162, 0.8781], ["H", "2i", 0.4357, 0.6888, 0.5715], ["Cl", "2i", 0.2791, 0.9603, 0.522]], "relaxed_in": "r²SCAN+rVV10", "starting_structure": "a measured one from the Crystallography Open Database"}, "ground_state": {"method": "r²SCAN+rVV10", "program": "dft", "energy_above_hull_meV_per_atom": 186, "band_gap_eV": 4.15, "magnetic_order": "ferromagnetic", "kind_of_order_is_decided_in_this_method": false}, "notes_on_the_results": {"notes": ["Both edges belong to the majority spin.", "The remaining notes are on the crystal's structure and ground state.", "Its volume ends 6% smaller than in the measured structure from which it began. The calculation leaves out thermal and zero-point expansion.", "The magnetic order is undecided, since the lowest states are too close to rank with confidence.", "The gap depends on the order: in r²SCAN+rVV10 and on the same k-points, another state, with opposed spins and no net moment, has a gap that is 0.05 eV wider."]}, "run_times": {"this_property": ["HSE06 single point with band energies (78 atoms, 8 k-points, bands at 4 k-points, spin-polarised): 87 s on 32 vCPUs (Intel Xeon)."]}}